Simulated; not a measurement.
{"formula": "RhAu4", "space_group": "I4/m", "property": "orbital make-up of the electronic states", "method": {"name": "r²SCAN, with Löwdin's projections of the states", "program": "our DFT code", "known_error": "In our tests on 61 crystals, our DFT code and VASP agreed within 0.05 eV on a centre and 1 point on a share nine times in ten, but another choice of orbitals often changes a share by 10 to 60% of itself, and typically moves a centre by 0.1 eV, or by 0.3 for an early metal's d and 0.7 for a metal's p."}, "notes": ["Our DFT code projects the states on free atoms' orbitals, made orthogonal by Löwdin's method, and our own script averages over energy, so counts and shares are approximate.", "A shell's centre is the mean energy of the middle 80% of its filled states, over all its element's atoms, and its marks are the means around their 10% and 90% points. Its count includes its share of the bonds, so a formally empty shell has one too.", "Energies are from the Fermi level, and states are counted down to −12 eV. A shell may have gaps between its marks, so its centre is a mean and needn't be a level. Weight in a distant band can pull a mark far out, and the centre too.", "Densities of states are of both spins, and are converged to about 5%, except beside narrow peaks and in dips. Those at the Fermi level are averaged over about 0.1 eV, so beside a steep edge they take in its tail.", "The rest of the states lies in shells that aren't named, such as most elements' outer s, or in no orbital, as between the atoms. Most metals' empty p shells aren't projected on, so their neighbours' counts and shares take in part of that weight.", "These states are calculated without spin–orbit coupling, which would split Au 5d."], "structure": {"cell": {"a": 6.394, "c": 4.093}, "sites": [["Rh", "2a", 0, 0, 0], ["Au", "8h", 0.2026, 0.3977, 0]], "relaxed_in": "r²SCAN", "starting_structure": "a calculated one from the Alexandria database"}, "values": {"filled_shells": {"Rh 4d": {"electrons_per_atom": 8.6, "centre_eV": -1.45, "lower_mark_eV": -4.7, "upper_mark_eV": -0.3}, "Au 5d": {"electrons_per_atom": 9.7, "centre_eV": -4.26, "lower_mark_eV": -6.2, "upper_mark_eV": -2.0}}, "states_at_the_fermi_level_per_eV_per_atom": 0.46, "mean_states_per_eV_per_atom_in_ranges_from_the_fermi_level": {"−1.5 to 0 eV": 1.03, "−0.3 to 0 eV": 0.84, "0 to 0.3 eV": 0.45, "0 to 1.5 eV": 0.35}, "shares_at_the_fermi_level_percent": {"Rh 4d": 56, "Au 5d": 20, "the rest": 24}, "states_at_the_fermi_level_per_eV_per_atom_of_its_element": {"Rh 4d": 1.29, "Au 5d": 0.11}}, "ground_state": {"method": "r²SCAN", "program": "our DFT code", "energy_above_hull_meV_per_atom": 95, "magnetic_order": "none"}, "notes_on_the_results": {"notes": ["Within 1.5 eV of the Fermi level the density of states, per eV and atom and averaged over about 0.1 eV, is highest (1.84) at −0.60 eV. It stays above half of that from −0.78 to −0.18 eV. Within 1.5 eV of the Fermi level it is lowest (0.30) at the upper end of that range."]}, "run_times": {"this_property": ["Our DFT code, r²SCAN single point with density of states (5 atoms, 10×10×10 k-mesh, 19×19×19 k-mesh for the density of states): 25 s on 16 vCPUs (Intel Xeon)."]}}